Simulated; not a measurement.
{"series": "Ru(dmbd)(CO)* → Ru(dmbd)* + CO* (dmbd is 2,3-dimethylbutadiene, C6H10), on the clean faces of conductors", "what_changes": "the face", "about": "These values are gathered from the members' own records, and the series may have further members that aren't given here. A pair of members is compared in the methods that have both. The methods disagree on it if two put it in opposite orders, each by more than any stated margin, and it's otherwise too close to tell if one is within that margin. Signs are counted likewise. A percentage is null where the mean size is within the margin. Agreement between methods doesn't show that they're right.", "quantities": [{"quantity": "the reaction's energy, in eV", "methods_and_checks": ["Plane-wave PAW DFT. rev-vdW-DF2 made the structures and vibrations, from starts that learned potentials proposed, and r²SCAN+rVV10, optB88-vdW and RPBE are single points on those structures. optB88-vdW is close kin to rev-vdW-DF2, so their agreement shows little, and RPBE has no dispersion, so it binds large fragments too weakly. A star marks what is adsorbed. Each fragment is alone in its cell on a clean face, where a film that grows is crowded and rough. Energies are electronic, with no zero-point energy unless they say so. Against 9 binding energies of H, O and small molecules on Ru, Rh and Ir, derived from measurements, the mean absolute error was 0.33 eV (29% of the mean size) in rev-vdW-DF2, 0.49 (43%) in r²SCAN+rVV10, 0.33 (29%) in optB88-vdW and 0.29 (25%) in RPBE. In rev-vdW-DF2, all of them were too strong. RPBE's error is mostly that of NH₃ and two alkanes, which it binds too weakly or not at all. In rev-vdW-DF2, 7 differences between them of over 0.2 eV (0.61 on average) were 25% off, and 100% had the right sign. So rev-vdW-DF2 missed our pass mark (0.2 eV and 25%, with differences under 50% off and 85% right in sign). Trends between faces are barely tested. No measured case had a halogen, a precursor or a large ligand, or was on Mo or a compound. In all 26 whole reactions that were checked against tabulated enthalpies (of metal halides, carbonyls and RuO₄), all four methods put the way from the gaseous precursor to the film too far uphill, by a mean 1.6 to 1.9 eV a molecule (47% to 57% of the mean size). Their spread doesn't show this error, and how it's shared among the steps is unknown."], "members": [{"member": "CsCl-type RuSi(110)", "rev-vdW-DF2": 0.16, "r²SCAN+rVV10": 0.13, "optB88-vdW": 0.11, "RPBE": 0.12}, {"member": "Ru(0001)", "rev-vdW-DF2": -0.03, "r²SCAN+rVV10": 0.04, "optB88-vdW": -0.13, "RPBE": -0.71}, {"member": "Ru(10-11)", "rev-vdW-DF2": 0.08, "r²SCAN+rVV10": 0.16, "optB88-vdW": -0.02, "RPBE": -0.04}, {"member": "Ru(10-15)", "rev-vdW-DF2": -0.14, "r²SCAN+rVV10": -0.17, "optB88-vdW": -0.08, "RPBE": 0.06}, {"member": "RuAl(100)", "rev-vdW-DF2": 1.59, "r²SCAN+rVV10": 1.78, "optB88-vdW": 1.48, "RPBE": 1.46}, {"member": "RuAl(110)", "rev-vdW-DF2": -0.13, "r²SCAN+rVV10": 0.01, "optB88-vdW": -0.24, "RPBE": -0.44}], "agreement": {"margin": 0.05, "all methods but RPBE": {"on_each_member's_sign": {"agree": 3, "disagree": 0, "too_close_to_tell": 3}, "on_each_pair's_order": {"agree": 11, "disagree": 1, "too_close_to_tell": 3}}, "all methods": {"on_each_member's_sign": {"agree": 2, "disagree": 1, "too_close_to_tell": 3}, "on_each_pair's_order": {"agree": 10, "disagree": 4, "too_close_to_tell": 1}}, "r²SCAN+rVV10 against rev-vdW-DF2": {"on_each_member's_sign": {"agree": 4, "disagree": 0, "too_close_to_tell": 2}, "on_each_pair's_order": {"agree": 12, "disagree": 0, "too_close_to_tell": 3}, "mean_difference": 0.07, "mean_absolute_difference_as_percent_of_the_mean_size": 25.4, "mean_absolute_difference_in_changes_between_members_as_percent_of_their_mean_size": 16.8}, "optB88-vdW against rev-vdW-DF2": {"on_each_member's_sign": {"agree": 4, "disagree": 0, "too_close_to_tell": 2}, "on_each_pair's_order": {"agree": 13, "disagree": 0, "too_close_to_tell": 2}, "mean_difference": -0.0683, "mean_absolute_difference_as_percent_of_the_mean_size": 24.9, "mean_absolute_difference_in_changes_between_members_as_percent_of_their_mean_size": 10.7}, "RPBE against rev-vdW-DF2": {"on_each_member's_sign": {"agree": 3, "disagree": 1, "too_close_to_tell": 2}, "on_each_pair's_order": {"agree": 11, "disagree": 3, "too_close_to_tell": 1}, "mean_difference": -0.18, "mean_absolute_difference_as_percent_of_the_mean_size": 69.5, "mean_absolute_difference_in_changes_between_members_as_percent_of_their_mean_size": 54.2}}}, {"quantity": "the barrier, as the rise from the reactants to the highest of them, the top and the products, in eV", "methods_and_checks": ["Plane-wave PAW DFT. rev-vdW-DF2 made the structures and vibrations, from starts that learned potentials proposed, and r²SCAN+rVV10, optB88-vdW and RPBE are single points on those structures. optB88-vdW is close kin to rev-vdW-DF2, so their agreement shows little, and RPBE has no dispersion, so it binds large fragments too weakly. A star marks what is adsorbed. Each fragment is alone in its cell on a clean face, where a film that grows is crowded and rough. Energies are electronic, with no zero-point energy unless they say so. Against 15 barriers of small molecules on Ru, Rh, Ir and NiAl, derived from measurements (three are those of functionals that match molecular beams, one of them RPBE), the mean absolute error was 0.41 eV (46% of the mean size) in rev-vdW-DF2, 0.50 (55%) in r²SCAN+rVV10, 0.35 (39%) in optB88-vdW and 0.16 (18%) in RPBE. On average rev-vdW-DF2 put the 7 from the gas 0.56 eV (77%) too low, the 5 splittings on the surface 0.29 eV (31%) too low and the 3 recombinations 0.28 eV (22%) too high. In rev-vdW-DF2, 29 differences between them of over 0.2 eV (0.87 on average) were 58% off, and 86% had the right sign. So rev-vdW-DF2 missed our pass mark (0.2 eV and 25%, with differences under 50% off and 85% right in sign). RPBE met it. Trends between faces are barely tested. No measured case had a halogen, a precursor or a large ligand, or was on Mo or a silicide. In all 26 whole reactions that were checked against tabulated enthalpies (of metal halides, carbonyls and RuO₄), all four methods put the way from the gaseous precursor to the film too far uphill, by a mean 1.6 to 1.9 eV a molecule (47% to 57% of the mean size). Their spread doesn't show this error, and how it's shared among the steps is unknown."], "members": [{"member": "CsCl-type RuSi(110)", "rev-vdW-DF2": 0.6, "r²SCAN+rVV10": 0.64, "optB88-vdW": 0.56, "RPBE": 0.7}, {"member": "Ru(0001)", "rev-vdW-DF2": 0.3, "r²SCAN+rVV10": 0.36, "optB88-vdW": 0.19, "RPBE": 0.0}, {"member": "Ru(10-11)", "rev-vdW-DF2": 0.34, "r²SCAN+rVV10": 0.45, "optB88-vdW": 0.17, "RPBE": 0.13}, {"member": "Ru(10-15)", "rev-vdW-DF2": 0.27, "r²SCAN+rVV10": 0.29, "optB88-vdW": 0.25, "RPBE": 0.16}, {"member": "RuAl(100)", "rev-vdW-DF2": 1.93, "r²SCAN+rVV10": 2.1, "optB88-vdW": 1.88, "RPBE": 2.02}, {"member": "RuAl(110)", "rev-vdW-DF2": 0.34, "r²SCAN+rVV10": 0.42, "optB88-vdW": 0.25, "RPBE": 0.19}], "agreement": {"margin": 0.05, "all methods but RPBE": {"on_each_member's_sign": {"agree": 6, "disagree": 0}, "on_each_pair's_order": {"agree": 9, "disagree": 2, "too_close_to_tell": 4}}, "all methods": {"on_each_member's_sign": {"agree": 5, "disagree": 0, "too_close_to_tell": 1}, "on_each_pair's_order": {"agree": 9, "disagree": 2, "too_close_to_tell": 4}}, "r²SCAN+rVV10 against rev-vdW-DF2": {"on_each_member's_sign": {"agree": 6, "disagree": 0}, "on_each_pair's_order": {"agree": 11, "disagree": 0, "too_close_to_tell": 4}, "mean_difference": 0.08, "mean_absolute_difference_as_percent_of_the_mean_size": 12.7, "mean_absolute_difference_in_changes_between_members_as_percent_of_their_mean_size": 10.7}, "optB88-vdW against rev-vdW-DF2": {"on_each_member's_sign": {"agree": 6, "disagree": 0}, "on_each_pair's_order": {"agree": 9, "disagree": 1, "too_close_to_tell": 5}, "mean_difference": -0.08, "mean_absolute_difference_as_percent_of_the_mean_size": 12.7, "mean_absolute_difference_in_changes_between_members_as_percent_of_their_mean_size": 10.9}, "RPBE against rev-vdW-DF2": {"on_each_member's_sign": {"agree": 5, "disagree": 0, "too_close_to_tell": 1}, "on_each_pair's_order": {"agree": 9, "disagree": 0, "too_close_to_tell": 6}, "mean_difference": -0.0967, "mean_absolute_difference_as_percent_of_the_mean_size": 25.4, "mean_absolute_difference_in_changes_between_members_as_percent_of_their_mean_size": 32.0}}}]}